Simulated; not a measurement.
{"property": "capture of carriers at a defect's level", "host": "Hf₀.₅Zr₀.₅O₂ in hafnia's polar orthorhombic form, with Hf and Zr in alternate (001) planes", "formula": "HfZrO4", "space_group": "Pc", "defect": "C on a site of O next to Y on a site of Hf", "symbol": "C_O–Y_Hf", "level": "(-2/-3)", "lies_on": "site 4 of O's 4 kinds (2 Hf and 2 Zr at a mean 2.19 Å in the crystal)", "series": ["Capture at the levels of C_O–Y_Hf in Hf₀.₅Zr₀.₅O₂ in hafnia's polar orthorhombic form, with Hf and Zr in alternate (001) planes", "Capture at the (-2/-3) level of C_O in Hf₀.₅Zr₀.₅O₂ in hafnia's polar orthorhombic form, with Hf and Zr in alternate (001) planes, alone and with a neighbouring defect", "Capture at the (-2/-3) level of Y_Hf in Hf₀.₅Zr₀.₅O₂ in hafnia's polar orthorhombic form, with Hf and Zr in alternate (001) planes, alone and with a neighbouring defect"], "method": "Every value is calculated by DFT, and not measured, in our plane-wave PAW DFT code. Each is under its method's name: the screened hybrid HSE06; DD-r²SCAN, which is r²SCAN with a share of 1/ε∞ = 0.205 of unscreened exact exchange; the middle-range hybrid HISS; or plain r²SCAN, whose gap is too narrow. The cell has 144 sites, on r²SCAN's lattice, with one mean-value k-point and smooth cutoffs centred on 510 eV (HSE06 and HISS) and 540 eV (DD-r²SCAN and r²SCAN). Each charge's start came from a search of many sites, shapes and spins in r²SCAN and HSE06, on an earlier build. HSE06 relaxed those starts. To find two states that a downhill path joins, one charge's structure is then given the other charge and relaxed. Each method relaxed both states at those spins, and followed each along the line through the minima, with closed shells kept unpolarised. Lower electronic states were searched for at both minima's structures, and not at the other points. The points take a looser SCF tolerance than the default, which moved a test's energy by under 0.2 meV. Where the carrier leaves its orbital on the defect, the difference of the two curves is extended as a straight line. Levels have Kumagai and Oba's correction (Phys. Rev. B 89, 195205), and count from that method's own band edges. The ions beyond the cell are added, as a second vibration that a point charge displaces, to the relaxation energies, Huang–Rhys factors, light, barriers and cross-sections. Cross-sections follow Alkauskas, Yan and Van de Walle (Phys. Rev. B 90, 075202), on each method's anharmonic curves. All take HSE06's electron–phonon coupling with the bands within 26 meV of the edge, uncorrected for the cell's charge, and a point charge's Sommerfeld factor at HSE06's harmonic mean mass. That analysis is by our own code. There is no spin–orbit coupling, dispersion term, vibrational entropy or narrowing of the gap by vibrations.", "lab_check": {"result": "This kind missed most of the marks that were set before it was compared with measurements. Only its levels passed. The figures are HSE06's, mostly for Si, Ge and GaN, and no gate oxide or silicon nitride was checked.", "levels": "Passed in HSE06 and DD-r²SCAN, and missed in the other two. 55 of 57 were found, and missed by 0.13 eV on average (10% of the gap), and by up to 0.67. DD-r²SCAN's missed by 0.13, HISS's by 0.18 and r²SCAN's by 0.28. Differences within a host missed by 0.14 eV, which is 90% of their mean size, though those over 0.2 eV had the right sign in 93% of pairs. The only three in oxides (Ga₂O₃ and ZnO) were all about 0.4 eV too shallow (34 to 71% of their depth). HSE06's gaps of GaN and AlN are 8% too narrow, and the other hybrids' 5 to 16% too wide. Oxides' gaps may be further off.", "relaxation_energies": "Missed. 20 were too large by 0.17 eV on average (53% of the measured mean), as an offset and not a factor, and the other hybrids' were larger still. In GaN about 0.07 eV of that comes from how the measured ones are defined. Changes within a host were good to 28%, and those over 0.1 eV had the right sign in 96% of pairs. Ten phonon energies were 37% too low, largely as they leave out the ions beyond the cell.", "light": "Missed. All 16 energies were too low, by 0.45 eV on average (17%; DD-r²SCAN's missed by 12% and HISS's by 11%) and by up to 1.3 in ZnO, though changes over 0.2 eV within a host all had the right sign. Ten widths in GaN were within 11% on average, but their order was unreliable.", "cross_sections": "Missed badly. 30 of 44 got a value. The 16 that release under three times their relaxation energy were off by a median factor of 10, and by up to 10⁵. The other 14 were off by a median factor of about 6,000, and by up to 10¹⁰ or more, nearly all too low, as were all 7 at attractive centres.", "barriers": "Missed. The cross-sections' own had a value for only 11, which missed by 0.02 eV on average, or as much as their size. Of the 16 classical barriers on the curves, 8 were under 0.1 eV, and the rest were 0.12 to 2.3 eV. So a high barrier or a small cross-section here doesn't show that the real capture is slow."}, "known_error": "A random sample, of 69 levels of 25 defects, was repeated in HSE06 in a cell about twice as large, at one k-point. In gaps over 2 eV the levels moved by 0.3% of the gap on average, the relaxation energies by 1.5% of their mean and the barriers by 5% of theirs. In narrower gaps those were 1.3%, 7% and 27%, the last mostly in a few cases. Cross-sections typically moved under twofold, but at worst by over 10⁵ (in Ge). By the later, fuller set of those repeats, about one in nine distances between the minima, and one in seven Huang–Rhys factors, moved by 10% or more. Searching 26 crossings in all coordinates changed their barriers by about 20% of their mean, and lowered 5 by over 0.1 eV. In a small cell, VASP's HSE06 repeated 172 sums of the two relaxation energies to 0.3% of their mean in the wider gaps, and to 0.5% in the narrower. In one more it ended in another electronic state, and was 55% higher. A barrier that rests on an extended curve is rough. Searching 61 defects again, with three times the random moves, found a lower state at 7 of their 183 stable charges (4%).", "definitions": "Q is the mass-weighted distance along the straight line from the higher charge's minimum (x = 0) to the lower's (x = 1). A charge's relaxation energy is its energy at the other's structure above its own minimum. Its phonon energy is from the cell's curvature along Q about that minimum, and its Huang–Rhys factor counts the phonons in its relaxation. A barrier on the curves is the least classical energy at which the two states meet, with the carrier at its band's edge. Tunnelling or a crossing off the line can make a real activation energy far lower, and a repulsive centre's field adds to it. Marcus's is (released − λ)²/4λ, for the mean relaxation energy λ, where the two are within twofold. A capture is inverted if it releases more than the final charge's relaxation energy. Light's energies are vertical ones, between the level and that band's edge. They're given where they lie in the gap and both charges keep the carrier on the defect, and don't show that it glows. A width is at half height, for a Gaussian. It takes one vibration along the line for all those in the cell, and so is narrower than they would give wherever soft and stiff ones both take part. A cross-section is for direct capture by many phonons alone, into one final structure, and is the coefficient over √(3kT/m), with the density-of-states mass. It leaves out capture through excited or hydrogen-like states, other vibrations, Auger capture and light, so a real one can be far larger. The carrier is taken to be in its band, though many oxides trap holes by themselves. A host's atom between the sites, with an empty site beside it, has sometimes just swung aside by about 1 Å, with its bonds whole. A small v is a vacancy.", "notes_with_values_in_HSE06_unless_they_name_another_method": ["In this host HSE06 traps a hole with no defect, about 0.35 eV from its band's edge. So a defect binds one only by as much as its level is deeper than that."], "band_gap_eV": {"HSE06": 5.62, "DD-r²SCAN": 6.33, "HISS": 6.49, "r²SCAN": 4.47}, "level_above_valence_band_eV": {"HSE06": 3.49, "DD-r²SCAN": 3.97, "HISS": 4.26, "r²SCAN": 2.77}, "distance_between_the_minima_u½Å": {"HSE06": 2.26, "DD-r²SCAN": 2.27, "HISS": 2.29, "r²SCAN": 2.19}, "longest_move_of_an_atom_Å": {"HSE06": 0.11, "DD-r²SCAN": 0.11, "HISS": 0.11, "r²SCAN": 0.1}, "part_of_each_relaxation_energy_from_ions_beyond_the_cell_eV": 0.29, "states": [{"charge": -2, "net_spin_μB": 1, "structure_in_HSE06": "One C lies on a 4-fold site of O, with 1 Hf at 2.14 Å, 2 Zr at 2.18 to 2.19 Å, 1 Y at 2.36 Å and 5 O at 2.56 to 2.74 Å. Those two atoms are 2.36 Å apart.", "relaxation_energy_eV": {"HSE06": 0.97, "DD-r²SCAN": 1.0, "HISS": 1.04, "r²SCAN": 0.9}, "phonon_energy_meV": {"HSE06": 33, "DD-r²SCAN": 33, "HISS": 34, "r²SCAN": 32}, "Huang_Rhys_factor": {"HSE06": 24.0, "DD-r²SCAN": 25.0, "HISS": 26.0, "r²SCAN": 23.0}}, {"charge": -3, "net_spin_μB": 0, "structure_in_HSE06": "One C lies on a 4-fold site of O, with 2 Zr at 2.06 to 2.10 Å, 1 Hf at 2.07 Å, 1 Y at 2.30 Å and 1 O at 2.60 Å. Those two atoms are 2.30 Å apart.", "relaxation_energy_eV": {"HSE06": 0.95, "DD-r²SCAN": 0.97, "HISS": 1.02, "r²SCAN": 0.88}, "phonon_energy_meV": {"HSE06": 34, "DD-r²SCAN": 34, "HISS": 35, "r²SCAN": 33}, "Huang_Rhys_factor": {"HSE06": 23.0, "DD-r²SCAN": 23.0, "HISS": 24.0, "r²SCAN": 21.0}}], "electron_capture": {"reaction": "C_O–Y_Hf(-2) + e⁻ → C_O–Y_Hf(-3)", "centre": "repulsive", "energy_released_eV": {"HSE06": 2.13, "DD-r²SCAN": 2.36, "HISS": 2.23, "r²SCAN": 1.7}, "Marcus's_barrier_eV": {"HSE06": 0.36, "DD-r²SCAN": 0.48, "HISS": 0.35, "r²SCAN": 0.18}, "emitted_light_eV": {"HSE06": 1.18, "DD-r²SCAN": 1.39, "HISS": 1.21, "r²SCAN": 0.81}, "its_width_at_0_K_eV": {"HSE06": 0.49, "DD-r²SCAN": 0.5, "HISS": 0.51, "r²SCAN": 0.48}, "absorbed_light_that_frees_the_carrier_eV": {"HSE06": 3.09, "DD-r²SCAN": 3.35, "HISS": 3.27, "r²SCAN": 2.6}, "direct_multiphonon_cross_section_at_300_K_cm²": {"HSE06": 1.8e-23, "DD-r²SCAN": 1.1e-24, "HISS": 1.8e-23, "r²SCAN": 1.1e-21}, "its_range_among_the_hybrids_in_decades": 1.2, "in_HSE06": {"coupling_eV_per_u½Å": 0.0041, "coupling_taken_at": "C_O–Y_Hf(-3)", "Sommerfeld_factor_at_300_K": 0.0004, "coefficient_at_300_K_cm³_per_s": 1.6e-16, "cross_section_cm²": {"150 K": "under 1e-24", "450 K": 2.5e-22}, "its_activation_energy_near_300_K_eV": 0.16}}, "hole_capture": {"reaction": "C_O–Y_Hf(-3) + h⁺ → C_O–Y_Hf(-2)", "centre": "attractive", "energy_released_eV": {"HSE06": 3.49, "DD-r²SCAN": 3.97, "HISS": 4.26, "r²SCAN": 2.77}, "barrier_rests_on_an_extended_curve_in": "DD-r²SCAN, HISS and r²SCAN", "barrier_on_the_curves_eV": {"HISS": "over 2.5"}, "Marcus's_barrier_eV": {"HSE06": 1.68, "DD-r²SCAN": 2.27, "HISS": "over 2.5", "r²SCAN": 0.98}, "emitted_light_eV": {"HSE06": 2.53, "DD-r²SCAN": 2.98, "HISS": 3.22, "r²SCAN": 1.87}, "its_width_at_0_K_eV": {"HSE06": 0.51, "DD-r²SCAN": 0.52, "HISS": 0.53, "r²SCAN": 0.49}, "absorbed_light_that_frees_the_carrier_eV": {"HSE06": 4.44, "DD-r²SCAN": 4.95, "HISS": 5.28, "r²SCAN": 3.65}, "doubts_on_the_cross_section": "In HSE06 the capture releases over three times its relaxation energy, where one vibration gives far too little, and other routes usually take over. An attractive centre often captures much faster through its hydrogen-like states.", "direct_multiphonon_cross_section_at_300_K_cm²": {"HSE06": "under 1e-24", "DD-r²SCAN": "under 1e-24", "HISS": "under 1e-24", "r²SCAN": 3.4e-23}, "in_HSE06": {"coupling_eV_per_u½Å": 0.0049, "coupling_taken_at": "C_O–Y_Hf(-2)", "Sommerfeld_factor_at_300_K": 27.0}}, "agreement_between_methods": {"the_level_lies": {"in the gap's upper half": "HSE06, DD-r²SCAN, HISS and r²SCAN"}, "the_lower_barrier_on_the_curves_is": {"the electron's": "HSE06, DD-r²SCAN, HISS and r²SCAN"}, "the_electron's_capture_is": {"inverted": "HSE06, DD-r²SCAN, HISS and r²SCAN"}, "the_hole's_capture_is": {"inverted": "HSE06, DD-r²SCAN, HISS and r²SCAN"}, "range_of_λ_among_the_hybrids_as_percent_of_its_mean": 7}, "atoms_in_HSE06": {"orbital_that_takes_the_carrier": "By Löwdin's projections at x = 0.5 and one k-point, which can make like atoms differ, it has 51% on C1 (mostly p), 10% on Zr1 (mostly d), 8% on Y1 (mostly d), 6% on Zr2 (mostly d) and 5% on Hf1 (mostly d), and 1% on the half of the atoms that is furthest from the defect.", "bonds_and_near_distances_that_change_most_Å_from_-2_to_-3": ["Zr1–C1 2.176 → 2.064", "Zr2–C1 2.193 → 2.102", "O12–Hf1 2.195 → 2.274", "Zr2–O11 2.204 → 2.279", "Zr2–O10 2.183 → 2.254", "Hf1–C1 2.141 → 2.071"], "columns": "atom | place at x = 0, in Å from the defect's middle | move to x = 1, in Å | moments at x = 0 and 1, in μB | Bader charges likewise", "nearest_atoms": ["C1 | 0.64 0.75 0.65 | -0.01 -0.05 0.00 | 0.55 0.00 | -1.53 -1.88", "Y1 | -0.64 -0.75 -0.65 | 0.01 0.03 -0.01 | 0.10 0.00 | 2.22 2.19", "Hf1 | 2.02 1.60 -0.75 | -0.05 -0.04 0.08 | 0.04 0.00 | 2.65 2.60", "O1 | -1.57 -2.52 -1.50 | -0.01 -0.02 0.00 | 0.01 0.00 | -1.38 -1.38", "Zr1 | 1.67 -0.74 1.86 | -0.05 0.07 -0.03 | 0.07 0.00 | 2.58 2.49", "Zr2 | -0.98 1.62 1.84 | 0.09 -0.04 -0.04 | 0.04 0.00 | 2.60 2.54", "O2 | -2.14 0.30 0.62 | -0.02 -0.02 -0.01 | 0.01 0.00 | -1.39 -1.39", "O3 | -0.03 -1.83 1.24 | 0.00 -0.04 -0.02 | 0.01 0.00 | -1.36 -1.36", "O4 | 1.17 -1.83 -1.54 | -0.01 -0.02 -0.04 | 0.00 0.00 | -1.38 -1.38", "O5 | 0.52 0.69 -2.04 | -0.01 -0.01 -0.05 | 0.03 0.00 | -1.39 -1.40", "O6 | -2.26 0.34 -2.01 | 0.00 0.01 -0.01 | 0.00 0.00 | -1.39 -1.39", "O7 | 0.43 0.66 3.20 | -0.01 -0.02 0.04 | 0.03 0.00 | -1.38 -1.38", "O8 | 2.56 2.65 1.10 | 0.06 0.07 -0.01 | 0.04 0.00 | -1.36 -1.37", "O9 | 3.34 0.29 0.55 | 0.02 0.02 0.00 | 0.01 0.00 | -1.38 -1.38", "O10 | -2.73 2.69 1.08 | 0.03 0.01 -0.02 | 0.00 0.00 | -1.37 -1.37", "O11 | -1.52 2.65 3.72 | 0.01 0.00 0.00 | 0.00 0.00 | -1.38 -1.38", "O12 | 3.80 2.65 -1.47 | -0.01 0.00 -0.02 | 0.00 0.00 | -1.38 -1.38"]}, "curves_in_HSE06": {"columns": "x | Q in u½Å | the cell's energy in eV above its own minimum, of C_O–Y_Hf(-2) | of C_O–Y_Hf(-3). Brackets mark a point that the curve leaves out, as one charge's electrons are changing their state there or before it, and a dash one that wasn't obtained.", "points": ["-2.04 | -4.60 | 2.592 | (5.312)", "-1.48 | -3.35 | 1.394 | 3.713", "-0.96 | -2.17 | 0.595 | 2.400", "-0.46 | -1.03 | 0.137 | 1.367", "0.00 | 0.00 | 0.000 | 0.661", "0.25 | 0.56 | 0.042 | 0.377", "0.50 | 1.13 | 0.168 | 0.170", "0.75 | 1.69 | 0.381 | 0.043", "1.00 | 2.26 | 0.682 | 0.000", "1.45 | 3.28 | 1.457 | 0.147", "1.91 | 4.32 | 2.550 | 0.610", "2.37 | 5.34 | 3.942 | 1.411", "2.83 | 6.40 | (5.597) | 2.613"]}, "host_crystal": {"primitive_cell_Å": ["0.0000 5.0511 0.0000", "-0.0077 0.0000 5.0781", "5.2654 0.0000 -0.0080"], "supercell_matrix": [[-2, 1, -1], [1, -2, -1], [-1, -2, 1]], "nearest_image_Å": 12.5, "means_over_directions_in_r²SCAN": {"optical_permittivity": 4.88, "static_permittivity": 23.6, "mean_longitudinal_optical_phonon_meV": 83}, "masses_of_one_band_and_valley_in_HSE06": {"electron": {"density_of_states": 1.8, "harmonic_mean": 1.8}, "hole": {"density_of_states": 2.5, "harmonic_mean": 1.7}}}, "notes_on_the_results": {"notes_with_values_in_HSE06_unless_they_name_another_method": ["In the search for starts this pair at -2 and -3 lay above its separated parts at every Fermi level, so there it isn't bound, and would last only while they can't move."]}, "run_times": ["HSE06 relaxation and search for lower electronic states in our DFT code, 3 runs (144 atoms): 28 to 36 s each on one H100.", "HSE06 in our DFT code: both charges' relaxations, the points of both curves, and the searches for lower electronic states (144 atoms): 254 s on one H100.", "HSE06 relaxation of the perfect supercell, and band edges in the primitive cell, in our DFT code (144 atoms): 24 s on one H200.", "HSE06 electron–phonon couplings with the band edges in our DFT code (144 atoms): 151 s on one H100.", "DD-r²SCAN in our DFT code: both charges' relaxations, the points of both curves, and the searches for lower electronic states (144 atoms): 302 s on one H100.", "DD-r²SCAN relaxation of the perfect supercell, and band edges in the primitive cell, in our DFT code (144 atoms): 24 s on one H200.", "HISS in our DFT code: both charges' relaxations, the points of both curves, and the searches for lower electronic states (144 atoms): 308 s on one H100.", "HISS relaxation of the perfect supercell, and band edges in the primitive cell, in our DFT code (144 atoms): 34 s on one H200.", "r²SCAN in our DFT code: both charges' relaxations, the points of both curves, and the searches for lower electronic states (144 atoms): 1,029 s on 32 vCPUs (Intel Xeon 6975P-C).", "r²SCAN relaxation of the perfect supercell, and band edges in the primitive cell, in our DFT code (144 atoms): 17 s on 32 vCPUs (AMD EPYC)."]}